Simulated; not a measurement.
{"formula": "RhVTe4", "space_group": "Cm", "property": "Bader charges", "method": {"name": "r²SCAN+rVV10, with Bader's analysis of the density", "program": "our DFT code", "known_error": "In our tests on over 100 crystals, our DFT code's and VASP's mean charges of an element differed by 0.01 e in the median, and by about 0.3 e at most, in perchlorates, where our DFT code's match a calculation with all the electrons."}, "notes": ["Sites are numbered by element in the order of the structure's list, and are given only where an element's atoms differ by 0.05 e or more.", "A Bader charge is not an oxidation state: in a salt it's usually smaller, and in an alloy it also counts how the atoms share the space.", "Our own script averages the atoms' charges, and gives any maximum of the density on a bond between two like atoms of a non-metal or metalloid to those atoms.", "Electrons between the atoms, as in an electride, count as an atom's unless the density has a maximum there.", "The values leave out spin–orbit coupling.", "The remaining notes are on the crystal's structure and ground state.", "r²SCAN+rVV10 can give a metal moments that are too large, or that the real one lacks, and can choose the wrong order."], "structure": {"cell": {"a": 13.593, "b": 3.828, "c": 6.31, "beta": 113.24}, "sites": [["Rh", "2a", 0, 0, 0], ["V", "2a", 0.4869, 0, 0.587], ["Te", "2a", 0.0987, 0, 0.4618], ["Te", "2a", 0.3919, 0, 0.1073], ["Te", "2a", 0.6377, 0, 0.9906], ["Te", "2a", 0.8488, 0, 0.5773]], "relaxed_in": "r²SCAN+rVV10", "starting_structure": "a calculated one from the Alexandria database"}, "values": {"mean_charges_e": {"Rh": -0.23, "V": 1.12, "Te": -0.22}, "charges_of_unlike_sites_e": {"Te1": -0.27, "Te2": -0.06, "Te3": -0.2, "Te4": -0.36}, "mean_basin_volumes_Å3": {"Rh": 17.4, "V": 11.0, "Te": 30.6}}, "ground_state": {"method": "r²SCAN+rVV10", "program": "our DFT code", "energy_above_hull_meV_per_atom": 69, "magnetic_order": "antiferromagnetic"}, "notes_on_the_results": {"notes": ["The remaining notes are on the crystal's structure and ground state.", "Another structure of this formula, one built by analogy with a form of TaRhTe₄, in space group Pmn2_1, lies 11 meV per atom below the crystal."]}, "run_times": {"this_property": ["Our DFT code, r²SCAN+rVV10 single point with Bader charges (12 atoms, 384 k-points, spin-polarised): 2.0 min on 16 vCPUs (AMD EPYC)."]}}